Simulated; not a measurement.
{"material": "amorphous Mg₀.₇Al₀.₃O₁.₁₅ on GaSb", "family": "amorphous insulators on silicon, germanium and other cubic channels", "design": {"channel": "GaSb", "host": "Mg", "guest": "Al", "share": 0.3, "nitrogen": 0}, "what": "one cell of amorphous Mg₀.₇Al₀.₃O₁.₁₅", "formula": "Al18Mg42O69", "method": "Quenched from the melt with the learned potential PET-MAD, which also gave the vibrations, and relaxed with its cell in r²SCAN (our DFT code). The gap with vibrations is from one snapshot, so its difference from the gap at rest is noisy. A gap is at Γ. It passes over one filled level for every 20 anions, and up to as many empty ones that are spread over fewer than ten atoms. The optical permittivity is from r²SCAN in VASP.", "check_against_measurements": {"summary": "This method failed its check, against internal photoemission from one group on 12 channels and photoemission from seven groups on silicon. Between channels, a change in the insulator's conduction edge over the channel's valence edge was 0.68 eV off (root mean square), where 0.5 was allowed and predicting no change gives 0.70. A change of insulator was 0.69 eV off for electrons, against 0.64, and 0.87 for holes, against 0.92. Without silica, both were about twice as far off as predicting no change. Against internal photoemission, the conduction edges of insulators other than silica lay 0.5 eV too low on silicon, on average, and 0.5 eV too high on germanium. Barriers for holes were 0.7 eV too high on average, and Al₂O₃'s and HfO₂'s on silicon 0.9 to 2.3 eV too high. Nine of the alloy channels weren't compared, SiGe among them. The channel's gap, which the barrier for electrons subtracts, is unchecked, as are the density, the permittivity and the bonds.", "properties": {}}, "caveats": ["By our own rule, a cell is partly crystallised if its cations' strongest Bragg peak is over half a perfect crystal's. Glassy ones have 0.15 to 0.4 of it, and some lie between.", "The hybrid's gaps of these glasses can miss those of real films by about 2 eV either way. Silica's is 9.9 eV against a measured 8.9 (Afanas'ev and Stesmans, 2000)."], "quench_ps": 14.4, "partly_crystallised": false, "density_g_cm3": 2.886, "optical_permittivity_zz": 2.784, "gap_ev": {"r2scan": 3.507, "hse06": 4.513, "dielectric_dependent_pbe0": 6.29, "dielectric_dependent_pbe0_with_vibrations": 5.959}, "cations": {"Al": {"anions_around": 4.111, "median_bond_angstrom": 1.774}, "Mg": {"anions_around": 4.476, "median_bond_angstrom": 2.014}}, "largest_force_left_ev_angstrom": 0.039, "structure_from_learned_potential": {"lattice_angstrom": [[11.502, 0.0, 0.0], [0.0, 11.502, 0.0], [0.0, 0.0, 11.502]], "sites_fractional": [["O", 0.9063, 0.1305, 0.6629], ["O", 0.4209, 0.5751, 0.0681], ["Al", 0.8675, 0.7325, 0.8068], ["O", 0.955, 0.6991, 0.2544], ["O", 0.6778, 0.1963, 0.8288], ["Mg", 0.6283, 0.8385, 0.7589], ["O", 0.1819, 0.6794, 0.3912], ["Mg", 0.3423, 0.6143, 0.6627], ["O", 0.8378, 0.4564, 0.3267], ["Al", 0.1569, 0.9477, 0.4287], ["O", 0.6461, 0.5638, 0.0668], ["Mg", 0.4956, 0.1759, 0.939], ["O", 0.3877, 0.1572, 0.5693], ["Al", 0.528, 0.6456, 0.1706], ["O", 0.7397, 0.2726, 0.5778], ["Al", 0.7173, 0.067, 0.9018], ["O", 0.1314, 0.2353, 0.6933], ["Mg", 0.0884, 0.7133, 0.5288], ["Mg", 0.9588, 0.9274, 0.9266], ["O", 0.1459, 0.6689, 0.1243], ["Al", 0.3933, 0.049, 0.6749], ["Al", 0.1336, 0.3423, 0.903], ["Al", 0.4133, 0.8712, 0.299], ["Al", 0.1175, 0.6332, 0.808], ["O", 0.0575, 0.9264, 0.3132], ["O", 0.8503, 0.0642, 0.977], ["Mg", 0.5294, 0.4414, 0.052], ["O", 0.0467, 0.8808, 0.0663], ["O", 0.4153, 0.093, 0.8193], ["Mg", 0.9068, 0.8511, 0.3323], ["Al", 0.3347, 0.0214, 0.0887], ["O", 0.2043, 0.3599, 0.4809], ["O", 0.4669, 0.5939, 0.78], ["O", 0.5398, 0.8769, 0.3888], ["O", 0.6151, 0.7721, 0.1283], ["O", 0.3115, 0.441, 0.6701], ["Mg", 0.701, 0.7041, 0.9862], ["O", 0.7028, 0.536, 0.571], ["Mg", 0.5987, 0.65, 0.4653], ["Al", 0.8061, 0.7906, 0.5397], ["Mg", 0.7487, 0.0455, 0.3844], ["Mg", 0.8099, 0.2986, 0.2719], ["O", 0.6186, 0.0707, 0.5148], ["Mg", 0.0564, 0.1709, 0.312], ["Mg", 0.9037, 0.2639, 0.5557], ["Mg", 0.1792, 0.7958, 0.9944], ["Mg", 0.8798, 0.5496, 0.6121], ["O", 0.5711, 0.5829, 0.3059], ["O", 0.936, 0.2495, 0.3906], ["O", 0.2724, 0.9643, 0.7202], ["O", 0.4538, 0.1603, 0.3349], ["O", 0.5883, 0.4009, 0.7112], ["O", 0.7113, 0.9829, 0.7777], ["Mg", 0.9403, 0.2023, 0.0258], ["Al", 0.2166, 0.3917, 0.3317], ["Mg", 0.3488, 0.6303, 0.3692], ["O", 0.8436, 0.9335, 0.4811], ["O", 0.5749, 0.3419, 0.175], ["O", 0.165, 0.4046, 0.0453], ["O", 0.7155, 0.1565, 0.2601], ["Mg", 0.5218, 0.4205, 0.3106], ["O", 0.7141, 0.6931, 0.8089], ["Mg", 0.0146, 0.4427, 0.1323], ["O", 0.8781, 0.8237, 0.683], ["Mg", 0.4249, 0.6687, 0.9205], ["Mg", 0.6272, 0.576, 0.7282], ["Mg", 0.2947, 0.11, 0.3194], ["O", 0.9815, 0.1055, 0.1667], ["Mg", 0.7237, 0.1253, 0.6698], ["Mg", 0.9428, 0.9682, 0.6156], ["O", 0.2868, 0.9386, 0.9683], ["Al", 0.0738, 0.9825, 0.1718], ["O", 0.5129, 0.3467, 0.914], ["O", 0.3515, 0.4599, 0.3309], ["O", 0.0945, 0.4831, 0.2854], ["O", 0.2124, 0.0494, 0.1723], ["O", 0.7425, 0.7379, 0.3982], ["O", 0.487, 0.9294, 0.6588], ["O", 0.7846, 0.9323, 0.2505], ["Mg", 0.2492, 0.5577, 0.0505], ["O", 0.112, 0.4707, 0.8188], ["Mg", 0.8399, 0.6152, 0.3505], ["Mg", 0.7814, 0.4613, 0.062], ["Mg", 0.3735, 0.4309, 0.5117], ["Mg", 0.8015, 0.058, 0.1466], ["O", 0.9886, 0.2791, 0.8783], ["O", 0.4074, 0.7294, 0.2473], ["O", 0.5315, 0.3424, 0.4768], ["O", 0.9213, 0.676, 0.5061], ["Al", 0.0152, 0.1669, 0.766], ["Mg", 0.9267, 0.4671, 0.871], ["O", 0.398, 0.1618, 0.0792], ["Al", 0.6519, 0.3427, 0.8389], ["O", 0.4316, 0.6035, 0.5173], ["O", 0.8831, 0.3302, 0.1173], ["Al", 0.6492, 0.3894, 0.5705], ["O", 0.1598, 0.102, 0.4345], ["O", 0.9424, 0.6029, 0.7666], ["O", 0.0914, 0.888, 0.5547], ["Al", 0.1006, 0.6461, 0.2685], ["Mg", 0.1406, 0.8626, 0.7191], ["O", 0.3009, 0.9331, 0.379], ["Al", 0.5716, 0.9177, 0.5326], ["O", 0.6541, 0.7978, 0.5886], ["O", 0.5156, 0.8184, 0.9046], ["Mg", 0.2182, 0.204, 0.5526], ["O", 0.9303, 0.5484, 0.0282], ["Mg", 0.6646, 0.8229, 0.2795], ["Mg", 0.4324, 0.424, 0.7812], ["Mg", 0.3983, 0.9163, 0.8386], ["Mg", 0.2253, 0.0703, 0.8522], ["Mg", 0.1406, 0.407, 0.6477], ["Mg", 0.9649, 0.7134, 0.0753], ["O", 0.7617, 0.4287, 0.8887], ["Mg", 0.9813, 0.4156, 0.4045], ["O", 0.8543, 0.7859, 0.9547], ["O", 0.4408, 0.951, 0.1703], ["Mg", 0.5525, 0.9046, 0.0509], ["Al", 0.5085, 0.1814, 0.4719], ["O", 0.6151, 0.0601, 0.0174], ["O", 0.0657, 0.7781, 0.853], ["O", 0.1999, 0.2611, 0.2576], ["Mg", 0.2472, 0.2483, 0.0946], ["O", 0.9781, 0.4191, 0.5761], ["O", 0.179, 0.6776, 0.6708], ["O", 0.2499, 0.657, 0.9062], ["O", 0.2081, 0.2146, 0.9325], ["O", 0.0555, 0.0255, 0.8143], ["Mg", 0.5505, 0.1754, 0.1938]]}, "structure_after_r2scan": {"lattice_angstrom": [[11.366, -0.204, -0.16], [-0.204, 11.449, 0.115], [-0.16, 0.115, 11.548]], "sites_fractional": [["O", 0.9006, 0.1259, 0.6736], ["O", 0.4369, 0.5794, 0.0752], ["Al", 0.8712, 0.7304, 0.8072], ["O", 0.9346, 0.6705, 0.2375], ["O", 0.6768, 0.1949, 0.8375], ["Mg", 0.6301, 0.8302, 0.7576], ["O", 0.1652, 0.6673, 0.3969], ["Mg", 0.3474, 0.6153, 0.6642], ["O", 0.7919, 0.4448, 0.3342], ["Al", 0.1498, 0.9487, 0.43], ["O", 0.693, 0.5639, 0.083], ["Mg", 0.5069, 0.177, 0.9429], ["O", 0.3772, 0.1563, 0.5721], ["Al", 0.507, 0.6615, 0.1919], ["O", 0.7471, 0.2826, 0.5945], ["Al", 0.7172, 0.0603, 0.8984], ["O", 0.1127, 0.2397, 0.6797], ["Mg", 0.0907, 0.7195, 0.5349], ["Mg", 0.9629, 0.929, 0.9299], ["O", 0.146, 0.6593, 0.135], ["Al", 0.3995, 0.0462, 0.6759], ["Al", 0.1437, 0.3481, 0.8998], ["Al", 0.4091, 0.8798, 0.3119], ["Al", 0.1204, 0.6347, 0.8091], ["O", 0.0542, 0.9051, 0.3155], ["O", 0.8541, 0.0616, 0.9724], ["Mg", 0.5565, 0.4515, 0.0634], ["O", 0.0534, 0.8776, 0.0683], ["O", 0.4307, 0.0928, 0.8189], ["Mg", 0.9024, 0.8113, 0.3351], ["Al", 0.3367, 0.0214, 0.0969], ["O", 0.2103, 0.3544, 0.4784], ["O", 0.472, 0.5897, 0.7855], ["O", 0.5393, 0.8861, 0.3965], ["O", 0.6098, 0.7723, 0.1428], ["O", 0.3105, 0.4424, 0.6701], ["Mg", 0.6998, 0.7124, 0.991], ["O", 0.7005, 0.5408, 0.5765], ["Mg", 0.5994, 0.6531, 0.4699], ["Al", 0.8047, 0.7971, 0.5385], ["Mg", 0.8173, 0.0685, 0.3633], ["Mg", 0.758, 0.3107, 0.2389], ["O", 0.6012, 0.0806, 0.5391], ["Mg", 0.0509, 0.1833, 0.3065], ["Mg", 0.9107, 0.2627, 0.5641], ["Mg", 0.1839, 0.7973, 0.9976], ["Mg", 0.8805, 0.5601, 0.5909], ["O", 0.5733, 0.5801, 0.3042], ["O", 0.9207, 0.2281, 0.3961], ["O", 0.2744, 0.9677, 0.7284], ["O", 0.4476, 0.1677, 0.3403], ["O", 0.5787, 0.3942, 0.7078], ["O", 0.7036, 0.9816, 0.7751], ["Mg", 0.9384, 0.2022, 0.0316], ["Al", 0.2106, 0.3912, 0.3312], ["Mg", 0.3305, 0.6323, 0.3792], ["O", 0.8361, 0.943, 0.4824], ["O", 0.5832, 0.339, 0.1865], ["O", 0.1774, 0.4053, 0.0424], ["O", 0.7124, 0.1439, 0.2465], ["Mg", 0.5157, 0.4164, 0.315], ["O", 0.7147, 0.6906, 0.8148], ["Mg", 0.0275, 0.4435, 0.1178], ["O", 0.8751, 0.8297, 0.6883], ["Mg", 0.4278, 0.665, 0.9202], ["Mg", 0.6349, 0.5667, 0.7357], ["Mg", 0.2865, 0.1151, 0.3214], ["O", 0.9825, 0.103, 0.1698], ["Mg", 0.7197, 0.1271, 0.6715], ["Mg", 0.9405, 0.9718, 0.6161], ["O", 0.3021, 0.9375, 0.9745], ["Al", 0.0683, 0.9759, 0.1791], ["O", 0.5277, 0.354, 0.9236], ["O", 0.3456, 0.4678, 0.3249], ["O", 0.0789, 0.4689, 0.2846], ["O", 0.2125, 0.0456, 0.1739], ["O", 0.7397, 0.7332, 0.3888], ["O", 0.4812, 0.9169, 0.6628], ["O", 0.8083, 0.928, 0.2459], ["Mg", 0.2571, 0.5615, 0.0621], ["O", 0.1167, 0.4711, 0.8089], ["Mg", 0.7551, 0.5956, 0.2724], ["Mg", 0.8086, 0.4674, 0.0262], ["Mg", 0.3747, 0.43, 0.5161], ["Mg", 0.784, 0.0446, 0.1316], ["O", 0.998, 0.2763, 0.8839], ["O", 0.395, 0.7358, 0.2617], ["O", 0.5292, 0.3442, 0.4795], ["O", 0.9242, 0.7026, 0.5048], ["Al", 0.0153, 0.1646, 0.7727], ["Mg", 0.9388, 0.4625, 0.8428], ["O", 0.4052, 0.1616, 0.0807], ["Al", 0.6534, 0.3407, 0.8323], ["O", 0.4298, 0.6051, 0.517], ["O", 0.882, 0.3364, 0.1131], ["Al", 0.6514, 0.3915, 0.5725], ["O", 0.1492, 0.1029, 0.4269], ["O", 0.9467, 0.6078, 0.752], ["O", 0.0924, 0.8952, 0.5609], ["Al", 0.0826, 0.633, 0.2722], ["Mg", 0.14, 0.8659, 0.724], ["O", 0.2965, 0.9371, 0.3872], ["Al", 0.5731, 0.9237, 0.5405], ["O", 0.6531, 0.7973, 0.5861], ["O", 0.5224, 0.8128, 0.9109], ["Mg", 0.2094, 0.1987, 0.553], ["O", 0.9593, 0.5446, 0.9976], ["Mg", 0.6668, 0.8489, 0.2906], ["Mg", 0.4299, 0.4188, 0.7864], ["Mg", 0.407, 0.9147, 0.8397], ["Mg", 0.2399, 0.0751, 0.8558], ["Mg", 0.1392, 0.41, 0.6355], ["Mg", 0.9705, 0.707, 0.0676], ["O", 0.7687, 0.4357, 0.8627], ["Mg", 0.9443, 0.4102, 0.3895], ["O", 0.8582, 0.7847, 0.9548], ["O", 0.4459, 0.9561, 0.1821], ["Mg", 0.5426, 0.8998, 0.0566], ["Al", 0.5003, 0.1839, 0.4801], ["O", 0.6236, 0.047, 0.0193], ["O", 0.0692, 0.7761, 0.8568], ["O", 0.2005, 0.2639, 0.2504], ["Mg", 0.2597, 0.2541, 0.0902], ["O", 0.9771, 0.4283, 0.5585], ["O", 0.1878, 0.6853, 0.6767], ["O", 0.2536, 0.6575, 0.9162], ["O", 0.2344, 0.2307, 0.9185], ["O", 0.0658, 0.0294, 0.8253], ["Mg", 0.544, 0.1674, 0.2039]]}, "run_times": ["r²SCAN and HSE06 on the channel's crystal in our DFT code (8 atoms): 64 s on 16 vCPUs (AMD EPYC).", "melt, quench and vibrations of the glass with PET-MAD, 6 runs (129 atoms): 3,215 to 3,412 s each on 4 vCPUs (AMD EPYC).", "r²SCAN relaxation of the glass in our DFT code, 6 runs (129 atoms): 93 to 545 s each on 16 vCPUs (AMD EPYC, Intel Xeon).", "levels of the glass in our DFT code, once with HSE06 and twice with dielectric-dependent PBE0, 6 runs (129 atoms): 276 to 616 s each on 16 vCPUs (AMD EPYC, Intel Xeon).", "melt and quench of the insulator on the channel with PET-MAD, 10 runs (300 atoms): 739 to 4,702 s each on 16 vCPUs (AMD EPYC, Intel Xeon).", "r²SCAN relaxation of the stack in our DFT code, 10 runs (300 atoms): 283 to 785 s each on 16 vCPUs (AMD EPYC, Intel Xeon)."]}